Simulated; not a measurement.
{"formula": "Y2Pd5Pt5", "space_group": "Pmmm", "property": "electric field gradients and quadrupole couplings", "method": {"name": "r²SCAN", "program": "our DFT code", "known_error": "These runs use's own PAW data, which differ from the ground state's."}, "notes": ["The gradients are for atoms at rest. Vzz is the tensor's principal value of largest size. A coupling is the size of eQVzz/h, for the isotope's tabulated quadrupole moment Q (Stone, IAEA, INDC(NDS)-0833, 2021). A site's number counts its element's sites in the structure's order.", "Spin–orbit coupling is left out, which can move the gradients at and beside Pt. In our tests it moved some heavy elements' by next to nothing, and Bi's in Bi₂Se₃ by over half."], "caution": "Some of these results are doubtful; see the notes after them.", "structure": {"cell": {"a": 4.459, "b": 5.274, "c": 9.108}, "sites": [["Y", "1a", 0, 0, 0], ["Y", "1g", 0, 0.5, 0.5], ["Pd", "1d", 0.5, 0, 0.5], ["Pd", "2q", 0, 0, 0.3316], ["Pd", "2r", 0, 0.5, 0.1667], ["Pt", "1f", 0.5, 0.5, 0], ["Pt", "4v", 0.5, 0.2491, 0.2496]], "relaxed_in": "r²SCAN", "starting_structure": "a calculated one from the Alexandria database"}, "values": {"sites": {"Y1": {"Vzz_1e21_V_per_m2": 8.0, "asymmetry": 0.06}, "Y2": {"Vzz_1e21_V_per_m2": 7.98, "asymmetry": 0.03}, "Pd1": {"Vzz_1e21_V_per_m2": 7.64, "asymmetry": 0.73, "isotope": "105Pd", "quadrupole_coupling_size_MHz": 122, "highest_NQR_line_MHz": 33.8}, "Pd2": {"Vzz_1e21_V_per_m2": -5.2, "asymmetry": 0.35, "isotope": "105Pd", "quadrupole_coupling_size_MHz": 82.9, "highest_NQR_line_MHz": 24.3}, "Pd3": {"Vzz_1e21_V_per_m2": -4.89, "asymmetry": 0.02, "isotope": "105Pd", "quadrupole_coupling_size_MHz": 78.0, "highest_NQR_line_MHz": 23.4}, "Pt1": {"Vzz_1e21_V_per_m2": 14.7, "asymmetry": 0.85, "Vzz_axis": "along b"}, "Pt2": {"Vzz_1e21_V_per_m2": 15.9, "asymmetry": 0.93, "Vzz_axis": "at 59° to its shortest bond (to Pt)"}}}, "ground_state": {"method": "r²SCAN", "program": "our DFT code", "energy_above_hull_meV_per_atom": 40, "magnetic_order": "none"}, "notes_on_the_results": {"notes": ["By Löwdin's projections in our DFT code, Pt1's d orbitals hold 8.97 electrons, and dxy + dx²−y² − (dxz + dyz)/2 − dz² is −0.13, with z along the axis of Vzz; Pt2's d orbitals hold 8.99 electrons, and dxy + dx²−y² − (dxz + dyz)/2 − dz² is −0.13, with z along the axis of Vzz. These counts move charge from anions to cations, so they compare only between sites with like neighbours, and to about 0.03 electron. A positive imbalance makes Vzz more positive, but uneven p orbitals, which aren't counted, often outweigh it.", "The gradient at Pd1, Pd2, Pd3, Pt1 and Pt2 is what is left of large parts that cancel. In our repeats of gradients over 0.3 × 10²¹ V/m² that passed our other checks, our DFT code's and VASP's sizes differed by over a quarter at 3 of 36 sites of Pd.", "At Y1, Y2, Pd1, Pd2 and Pd3, a coarser mesh of k-points may change the gradient by up to a quarter, or by 0.04 × 10²¹ V/m² where it is small.", "We haven't compared a gradient at Pt1 and Pt2 with measurement, so the known error doesn't cover it.", "Where the asymmetry is near 1, Vzz's sign and axis say little."]}, "run_times": {"this_property": ["Our DFT code, r²SCAN single point with electric field gradients (12 atoms, 880 k-points): 3.2 min on 4 vCPUs (Intel Xeon).", "Our DFT code, r²SCAN single point with electric field gradients on a coarser k-mesh as a check (12 atoms, 432 k-points): 65 s on 4 vCPUs (Intel Xeon).", "Our DFT code, r²SCAN single point (12 atoms, 432 k-points): 22 s on 16 vCPUs (Intel Xeon).", "Together these used 23 vCPU-minutes."]}}